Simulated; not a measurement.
{"material": "Hf0.5Zr0.5O2 with Al on 6.25% of the cation sites and Ta on 6.25% of the cation sites, as a (001) film at -2% biaxial strain", "series": ["Hf0.5Zr0.5O2 with 2 X on cation sites and 2 Ta on cation sites, in a cell of 32 formula units, as a (001) film at -2% strain: the element X changes", "Hf0.5Zr0.5O2 with 2 Al on cation sites and 2 Ta on cation sites, in a cell of 32 formula units, as a (001) film: the strain changes", "Fluorite oxides with 2 Al on cation sites and 2 Ta on cation sites, in a cell of 32 formula units, as a (001) film at -2% strain: the host changes"], "method": "Plane-wave PAW DFT in our DFT code, with static nuclei, in a neutral periodic cell of 32 formula units, Hf14Zr14Al2Ta2O64. Structures were searched with the learned potential PET-MAD, which also proposed the steps, and relaxed on r²SCAN+rVV10's forces at the k-point (¼, ¼, ¼). Values in r²SCAN, PBEsol and LDA are each relaxed again in that functional, on its own lattice, and HSE06's are single points on the r²SCAN+rVV10 structures. Energies, gaps and charges are taken on four k-points that include Γ, after a search for lower electronic states, which also tries spin in the main method, and in the others if the gap is narrow. A gap is between the last filled and the first empty level there, a defect's included. The smooth cutoff is centred at 570 eV, or 510 eV in HSE06. The film is a bulk cell with no surfaces, whose plane is held at this strain from the same composition's stress-free polar phase (positive is tensile). It can stretch and shear out of that plane. The polar phase's long axis is a, its polar and spacer layers alternate along b, and its polar axis is c. Space groups are those of the pure oxides. Each phase was tested for a plateau by relaxing its atoms further, towards 0.001 eV/Å, and then its cell if they moved, and any fall of over 0.5 meV per formula unit was kept. The cations are in one fixed quasi-random arrangement. Coordinations are Hoppe's effective ones, with their weighted bond lengths. The search for the tetragonal phase leans against forms in which Hf and Zr lose their eighth bond, and of two searches for a sevenfold phase, one that keeps it whole is preferred to one that half collapses. Each rival phase is clamped to the same plane, in the lowest of the orientations that fit it best. The polar phase has the film's named orientation, and is listed again in its own lowest one, which is the fair match for its rivals. Lattices are in the first one's axes. The orientations that are tried follow the pure phase's shape and symmetry, so with dopants or vacancies an untried one can lie lower. The other methods keep the main one's orientations, which needn't be their lowest, as the functionals differ in how far they favour a denser one. A phase that wasn't found may last in an orientation that fits less well. Two cells' levels are lined up by the mean electrostatic potential at their O atoms. There is no vibrational, surface or interface energy.", "known_errors": ["The checks against measurements give mean differences, for r²SCAN+rVV10 unless another method is named. Our marks were set beforehand. A value's is in brackets, and changes between compositions or stresses have to be within 50% of their size, with 80% going the right way.", "The polar phase's lattice constants, against measured ones of HfO2 with Ce, Y or Zr and of ZrO2: 0.6% off on 16 values (mark 1%). This met our marks.", "The HSE06 gap, against a film of Hf0.5Zr0.5O2: 6% too high on 1 value (mark 10%). This met our marks.", "The tetragonal phase's energy over the monoclinic's at 0 K, against the heats of that change in hot HfO2 and ZrO2: 28% too high on 2 values (mark 30%); the change is 98% off. This missed our marks.", "Whether the dopants with which one lab found a high remanent polarisation (Y, La, Sr, Ba, Nd, Sm and Er) favour polar over monoclinic HfO2, at 6.25%, more than those with a low one (Al, Ga, In, Mg, Co and Ni): 42 of 42 pairs go the right way. This met our marks. The order within either group wasn't tested.", "Which way HfO2's phases move with more Y, Sr, Ba, Mg or Ce, against experiment: 5 of 6 go the right way. This met our marks. The wrong one is Mg's.", "Other dopants weren't checked, nor the effects of vacancies or strain.", "VASP's r²SCAN+rVV10 differs by 6% on 23 energies (of 36 meV per formula unit on average).", "In undoped crystals, on 33 energies (of 47 meV per formula unit on average), the differences from the RPA are 6% for r²SCAN+rVV10, 33% for r²SCAN, 13% for PBEsol, 35% for LDA and 50% for HSE06.", "A doped cell's stress-free phases are searched twice, the second time harder. So a lower form may remain.", "Another quasi-random arrangement of the dopants changed 84 energies between phases by 24% on average, and 28 meV per formula unit at most."], "doubts": ["Some of these results are doubtful; see the notes after them."], "energy_over_the_polar_phase_meV_per_formula_unit": {"monoclinic (P2₁/c)": {"r²SCAN+rVV10": -32.9, "r²SCAN": -46.0, "PBEsol": -49.1, "LDA": -39.0, "HSE06": -55.3, "methods_agree_on_the_sign": "yes"}, "antipolar orthorhombic (Pbca)": {"r²SCAN+rVV10": -12.9, "r²SCAN": -3.4, "PBEsol": -13.4, "LDA": -20.4, "HSE06": -9.2, "methods_agree_on_the_sign": "yes"}, "tetragonal (P4₂/nmc)": {"r²SCAN+rVV10": 14.7, "r²SCAN": 10.7, "PBEsol": 12.9, "LDA": 12.7, "HSE06": 1.7, "methods_agree_on_the_sign": "too close to tell"}, "non-polar orthorhombic (Pbcn)": {"r²SCAN+rVV10": 9.8, "r²SCAN": -24.3, "PBEsol": 12.8, "HSE06": -50.8, "methods_agree_on_the_sign": "no among these, but there is no value in LDA"}, "best-oriented polar": {"r²SCAN+rVV10": -13.8, "r²SCAN": -10.8, "PBEsol": -14.6, "LDA": -17.9, "HSE06": -19.6, "methods_agree_on_the_sign": "yes"}}, "lowest_of_these": {"r²SCAN+rVV10": "monoclinic", "r²SCAN": "monoclinic", "PBEsol": "monoclinic", "LDA": "monoclinic", "HSE06": "monoclinic"}, "changes": {"from": "Hf0.5Zr0.5O2 with Al on 6.25% of the cation sites and Ta on 6.25% of the cation sites, as a (001) film at 0% biaxial strain", "the monoclinic (P2₁/c) phase's energy over that of the polar phase in the film's named orientation, in meV per formula unit": {"r²SCAN+rVV10": -9.7, "r²SCAN": -12.8, "PBEsol": -8.4, "LDA": -6.3, "HSE06": -11.9, "methods_agree_on_the_sign": "yes"}, "the antipolar orthorhombic (Pbca) phase's energy over that of the polar phase in the film's named orientation, in meV per formula unit": {"r²SCAN+rVV10": -23.7, "r²SCAN": -22.6, "PBEsol": -23.3, "LDA": -25.3, "HSE06": -30.7, "methods_agree_on_the_sign": "yes"}, "the tetragonal (P4₂/nmc) phase's energy over that of the polar phase in the film's named orientation, in meV per formula unit": {"r²SCAN+rVV10": -5.4, "r²SCAN": -6.6, "PBEsol": -8.5, "LDA": -7.3, "HSE06": -14.1, "methods_agree_on_the_sign": "yes", "note": "In the other case the tetragonal cell has lost many of its eighth bonds."}, "the non-polar orthorhombic (Pbcn) phase's energy over that of the polar phase in the film's named orientation, in meV per formula unit": {"r²SCAN+rVV10": -62.7, "r²SCAN": -64.9, "PBEsol": -58.7, "HSE06": -63.3, "methods_agree_on_the_sign": "yes among these, but there is no value in LDA", "note": "The other case's record lists a doubt on this."}, "the best-oriented polar phase's energy over that of the polar phase in the film's named orientation, in meV per formula unit": {"r²SCAN+rVV10": -13.8, "r²SCAN": -10.8, "PBEsol": -14.6, "LDA": -17.9, "HSE06": -19.6, "methods_agree_on_the_sign": "yes"}, "the polar phase's gap, in eV": {"r²SCAN+rVV10": -0.06, "r²SCAN": -0.05, "PBEsol": -0.07, "LDA": -0.07, "HSE06": -0.06, "methods_agree_on_the_sign": "yes"}, "the polar phase's last filled and first empty levels, in eV": {"HSE06": [0.07, 0.01]}}, "phases": {"polar orthorhombic (Pca2₁)": {"search": "PET-MAD relaxed 17 starts, of which 17 kept this phase, and r²SCAN+rVV10 refined 1.", "r²SCAN+rVV10": {"a_b_c_A": [5.147, 4.898, 5.105], "angles_deg": [90.7, 89.4, 90.0], "volume_per_cation_site_A3": 32.17, "by_element": {"Al": {"coordination": 5.2, "bond_A": 1.916, "bader_charge_e": 2.6}, "Hf": {"coordination": 6.7, "bond_A": 2.112, "bader_charge_e": 2.72}, "Zr": {"coordination": 6.7, "bond_A": 2.127, "bader_charge_e": 2.69}, "Ta": {"coordination": 6.6, "bond_A": 2.03, "bader_charge_e": 3.04}, "O": {"coordination": 3.3, "bond_A": 2.096, "bader_charge_e": -1.36}}, "mean_anion_shifts_from_fluorite_A": {"tetragonal_along_a": 0.35, "polar_along_c": 0.28, "antipolar_along_c": 0.315}, "mean_stress_in_the_plane_GPa": -9.3, "rms_shift_from_the_pure_phase_A": 0.11}, "r²SCAN": {"a_b_c_A": [5.168, 4.91, 5.117], "angles_deg": [90.8, 89.3, 90.0]}, "PBEsol": {"a_b_c_A": [5.138, 4.896, 5.1], "angles_deg": [90.7, 89.4, 90.0]}, "LDA": {"a_b_c_A": [5.089, 4.859, 5.061], "angles_deg": [90.7, 89.4, 90.0]}, "gap_eV": {"r²SCAN+rVV10": 4.15, "r²SCAN": 4.17, "PBEsol": 3.65, "LDA": 3.64, "HSE06": 5.3}}, "monoclinic (P2₁/c)": {"search": "PET-MAD relaxed 20 starts, of which 20 kept this phase, and r²SCAN+rVV10 refined 4.", "r²SCAN+rVV10": {"a_b_c_A": [5.147, 4.898, 5.324], "angles_deg": [97.6, 89.7, 90.0], "volume_per_cation_site_A3": 33.26, "by_element": {"Al": {"coordination": 5.4, "bond_A": 1.937, "bader_charge_e": 2.6}, "Hf": {"coordination": 6.6, "bond_A": 2.11, "bader_charge_e": 2.71}, "Zr": {"coordination": 6.5, "bond_A": 2.116, "bader_charge_e": 2.67}, "Ta": {"coordination": 6.6, "bond_A": 2.028, "bader_charge_e": 3.04}, "O": {"coordination": 3.3, "bond_A": 2.095, "bader_charge_e": -1.35}}, "mean_stress_in_the_plane_GPa": -7.6}, "r²SCAN": {"a_b_c_A": [5.168, 4.91, 5.351], "angles_deg": [97.7, 89.7, 90.0]}, "PBEsol": {"a_b_c_A": [5.138, 4.896, 5.333], "angles_deg": [97.9, 89.7, 90.0]}, "LDA": {"a_b_c_A": [5.089, 4.859, 5.282], "angles_deg": [97.9, 89.7, 90.0]}, "gap_eV": {"r²SCAN+rVV10": 4.06, "r²SCAN": 4.07, "PBEsol": 3.51, "LDA": 3.49, "HSE06": 5.16}, "last_filled_and_first_empty_levels'_shifts_from_the_polar_phase_eV": {"HSE06": [-0.06, -0.2]}}, "antipolar orthorhombic (Pbca)": {"search": "PET-MAD relaxed 18 starts, of which 18 kept this phase, and r²SCAN+rVV10 refined 3.", "r²SCAN+rVV10": {"a_b_c_A": [5.147, 4.898, 5.207], "angles_deg": [89.9, 89.7, 90.0], "volume_per_cation_site_A3": 32.82, "by_element": {"Al": {"coordination": 5.1, "bond_A": 1.953, "bader_charge_e": 2.6}, "Hf": {"coordination": 6.8, "bond_A": 2.134, "bader_charge_e": 2.73}, "Zr": {"coordination": 6.7, "bond_A": 2.144, "bader_charge_e": 2.69}, "Ta": {"coordination": 6.6, "bond_A": 2.045, "bader_charge_e": 3.03}, "O": {"coordination": 3.3, "bond_A": 2.117, "bader_charge_e": -1.36}}, "mean_stress_in_the_plane_GPa": 1.4}, "r²SCAN": {"a_b_c_A": [5.168, 4.91, 5.217], "angles_deg": [89.9, 89.8, 90.0]}, "PBEsol": {"a_b_c_A": [5.138, 4.896, 5.202], "angles_deg": [90.0, 89.7, 90.0]}, "LDA": {"a_b_c_A": [5.089, 4.859, 5.163], "angles_deg": [90.0, 89.7, 90.0]}, "gap_eV": {"r²SCAN+rVV10": 4.06, "r²SCAN": 4.05, "PBEsol": 3.57, "LDA": 3.56, "HSE06": 5.2}, "last_filled_and_first_empty_levels'_shifts_from_the_polar_phase_eV": {"HSE06": [-0.08, -0.18]}}, "tetragonal (P4₂/nmc)": {"search": "PET-MAD relaxed 17 starts, of which 17 kept this phase, and r²SCAN+rVV10 refined 1.", "r²SCAN+rVV10": {"a_b_c_A": [5.147, 4.898, 5.258], "angles_deg": [88.3, 90.0, 90.0], "volume_per_cation_site_A3": 33.13, "by_element": {"Al": {"coordination": 4.0, "bond_A": 1.795, "bader_charge_e": 2.59}, "Hf": {"coordination": 6.5, "bond_A": 2.118, "bader_charge_e": 2.73}, "Zr": {"coordination": 6.1, "bond_A": 2.117, "bader_charge_e": 2.69}, "Ta": {"coordination": 5.9, "bond_A": 2.003, "bader_charge_e": 3.03}, "O": {"coordination": 3.0, "bond_A": 2.084, "bader_charge_e": -1.36}}, "mean_stress_in_the_plane_GPa": -3.7, "rms_shift_from_the_pure_phase_A": 0.31, "share_of_Hf_and_Zr_with_eight_bonds_of_those_that_vacancies_allow": 0.36}, "r²SCAN": {"a_b_c_A": [5.168, 4.91, 5.285], "angles_deg": [88.9, 90.3, 90.0]}, "PBEsol": {"a_b_c_A": [5.138, 4.896, 5.248], "angles_deg": [88.2, 90.0, 90.0]}, "LDA": {"a_b_c_A": [5.089, 4.859, 5.188], "angles_deg": [88.0, 89.9, 90.0]}, "gap_eV": {"r²SCAN+rVV10": 4.27, "r²SCAN": 4.35, "PBEsol": 3.78, "LDA": 3.71, "HSE06": 5.4}, "last_filled_and_first_empty_levels'_shifts_from_the_polar_phase_eV": {"HSE06": [-0.21, -0.11]}}, "non-polar orthorhombic (Pbcn)": {"search": "PET-MAD relaxed 17 starts, of which 17 kept this phase, and r²SCAN+rVV10 refined 1.", "r²SCAN+rVV10": {"a_b_c_A": [5.147, 4.898, 5.644], "angles_deg": [90.1, 90.1, 90.0], "volume_per_cation_site_A3": 35.58, "by_element": {"Al": {"coordination": 5.9, "bond_A": 1.949, "bader_charge_e": 2.6}, "Hf": {"coordination": 5.7, "bond_A": 2.074, "bader_charge_e": 2.73}, "Zr": {"coordination": 5.8, "bond_A": 2.092, "bader_charge_e": 2.7}, "Ta": {"coordination": 5.8, "bond_A": 1.98, "bader_charge_e": 3.05}, "O": {"coordination": 2.9, "bond_A": 2.064, "bader_charge_e": -1.36}}, "mean_stress_in_the_plane_GPa": -1.0}, "r²SCAN": {"a_b_c_A": [5.168, 4.91, 5.685], "angles_deg": [90.1, 90.1, 90.0]}, "PBEsol": {"a_b_c_A": [5.138, 4.896, 5.659], "angles_deg": [90.1, 90.1, 90.0]}, "gap_eV": {"r²SCAN+rVV10": 4.57, "r²SCAN": 4.56, "PBEsol": 4.07, "HSE06": 5.7}, "last_filled_and_first_empty_levels'_shifts_from_the_polar_phase_eV": {"HSE06": [-0.36, 0.03]}}, "best-oriented polar": {"search": "PET-MAD relaxed 18 starts, of which 18 kept this phase, and r²SCAN+rVV10 refined 1.", "r²SCAN+rVV10": {"a_b_c_A": [5.147, 4.898, 5.264], "angles_deg": [90.4, 89.1, 90.0], "volume_per_cation_site_A3": 33.18, "by_element": {"Al": {"coordination": 5.7, "bond_A": 1.961, "bader_charge_e": 2.6}, "Hf": {"coordination": 6.6, "bond_A": 2.123, "bader_charge_e": 2.73}, "Zr": {"coordination": 6.6, "bond_A": 2.141, "bader_charge_e": 2.69}, "Ta": {"coordination": 6.5, "bond_A": 2.035, "bader_charge_e": 3.04}, "O": {"coordination": 3.3, "bond_A": 2.111, "bader_charge_e": -1.36}}, "mean_stress_in_the_plane_GPa": 0.7}, "r²SCAN": {"a_b_c_A": [5.168, 4.91, 5.287], "angles_deg": [90.4, 89.0, 90.0]}, "PBEsol": {"a_b_c_A": [5.138, 4.896, 5.255], "angles_deg": [90.4, 89.1, 90.0]}, "LDA": {"a_b_c_A": [5.089, 4.859, 5.205], "angles_deg": [90.4, 89.2, 90.0]}, "gap_eV": {"r²SCAN+rVV10": 4.19, "r²SCAN": 4.22, "PBEsol": 3.69, "LDA": 3.68, "HSE06": 5.33}, "last_filled_and_first_empty_levels'_shifts_from_the_polar_phase_eV": {"HSE06": [-0.06, -0.03]}}}, "r²SCAN+rVV10_structure_of_the_polar_phase": {"cell_A": [[10.294, 0.0, 0.0], [0.0, 9.797, 0.0], [0.113, -0.132, 10.209]], "fractional_positions": {"Al": "0.0244 0.9882 0.0298; 0.5333 0.4941 0.5190", "Hf": "0.0188 0.0122 0.4931; 0.9840 0.2349 0.7479; 0.0124 0.5083 0.5008; 0.9795 0.7392 0.2538; 0.2698 0.2500 0.4988; 0.2650 0.7388 0.4980; 0.4852 0.2500 0.2561; 0.4834 0.2397 0.7503; 0.5176 0.5113 0.9949; 0.4828 0.7356 0.2508; 0.7338 0.0124 0.7511; 0.7684 0.2372 0.9968; 0.7671 0.2407 0.4987; 0.7688 0.7484 0.0024", "Zr": "0.9838 0.2358 0.2422; 0.0143 0.5124 0.9978; 0.9830 0.7488 0.7534; 0.2367 0.0118 0.2472; 0.2289 0.0135 0.7511; 0.2613 0.2408 0.9956; 0.2331 0.5099 0.7454; 0.2659 0.7471 0.9937; 0.5129 0.0100 0.0023; 0.5148 0.0111 0.4959; 0.7334 0.0122 0.2442; 0.7278 0.5089 0.2530; 0.7361 0.5082 0.7496; 0.7607 0.7405 0.5007", "Ta": "0.2297 0.5140 0.2458; 0.4835 0.7338 0.7403", "O": "0.1275 0.1371 0.1161; 0.1215 0.1508 0.3700; 0.1310 0.1482 0.6176; 0.1249 0.1580 0.8657; 0.0662 0.4157 0.1845; 0.1856 0.4171 0.4238; 0.0647 0.4114 0.6792; 0.1882 0.4203 0.9341; 0.1343 0.6472 0.1288; 0.1117 0.6433 0.3737; 0.1322 0.6468 0.6230; 0.1184 0.6513 0.8744; 0.0639 0.9098 0.1887; 0.1873 0.9111 0.4295; 0.0666 0.9136 0.6761; 0.1760 0.9209 0.9411; 0.3816 0.1160 0.1278; 0.3700 0.1113 0.3763; 0.3800 0.1004 0.6259; 0.3692 0.1015 0.8760; 0.3087 0.3465 0.1923; 0.4384 0.3555 0.4391; 0.3142 0.3359 0.6833; 0.4331 0.3403 0.9308; 0.3746 0.5974 0.1189; 0.3484 0.6139 0.3575; 0.3945 0.6001 0.6092; 0.3735 0.6054 0.8639; 0.3209 0.8427 0.1712; 0.4326 0.8391 0.4303; 0.3170 0.8262 0.6896; 0.4359 0.8374 0.9187; 0.6310 0.1506 0.1246; 0.6193 0.1511 0.3742; 0.6304 0.1427 0.6255; 0.6148 0.1482 0.8757; 0.5617 0.4149 0.1764; 0.6822 0.4141 0.4414; 0.5649 0.4105 0.6827; 0.6864 0.4143 0.9323; 0.6284 0.6499 0.1229; 0.6055 0.6383 0.3799; 0.6269 0.6417 0.6256; 0.6145 0.6547 0.8692; 0.5618 0.9136 0.1860; 0.6848 0.9137 0.4327; 0.5611 0.9001 0.6841; 0.6847 0.9171 0.9363; 0.8870 0.0929 0.1103; 0.8708 0.1018 0.3686; 0.8804 0.0990 0.6183; 0.8621 0.1122 0.8634; 0.8135 0.3329 0.1836; 0.9345 0.3367 0.4303; 0.8163 0.3367 0.6789; 0.9356 0.3414 0.9303; 0.8795 0.6022 0.1272; 0.8640 0.6021 0.3772; 0.8815 0.6053 0.6267; 0.8671 0.6107 0.8773; 0.8111 0.8336 0.1886; 0.9340 0.8367 0.4355; 0.8109 0.8367 0.6878; 0.9366 0.8511 0.9440"}}, "notes_on_the_results": {"doubts": ["The cell that is listed as tetragonal is so only on average. It has distorted with the cell's own period, and only 36% of the Hf and Zr that could have eight bonds keep them. An undistorted tetragonal phase would lie higher.", "In LDA, the Pbcn phase relaxed to a structure nearer to the polar phase. It ended 0.11 Å rms from the pure polar phase, with 0 atoms over 0.7 Å from its sites, and 7% of the way to the Pbcn phase."]}, "run_times": ["one phase's search with PET-MAD, and its r²SCAN+rVV10 relaxations in our DFT code, 10 runs (96 atoms): 166 to 753 s each on 8 vCPUs (AMD EPYC, Intel Xeon).", "tighter r²SCAN+rVV10 relaxations of the phases in our DFT code, 7 runs (96 atoms): 54 to 192 s each on 8 vCPUs (AMD EPYC 9755, Intel Xeon, Intel Xeon 6975P-C).", "one phase's r²SCAN+rVV10 relaxations in our DFT code as a clamped film, with starts and steps from PET-MAD, 6 runs (96 atoms): 154 to 1,233 s each on 8 vCPUs (AMD EPYC 9755, Intel Xeon, Intel Xeon 6975P-C).", "r²SCAN+rVV10 single points in our DFT code, with a search for lower electronic states and Bader charges (96 atoms): 2,079 s on 8 vCPUs (AMD EPYC 9755).", "the phases, bands and saddle relaxed again in r²SCAN, in our DFT code, with steps from PET-MAD (96 atoms): 2,622 s on 8 vCPUs (AMD EPYC 9755).", "tighter r²SCAN relaxations of the phases in our DFT code (96 atoms): 438 s on 8 vCPUs (AMD EPYC 9755).", "r²SCAN single points in our DFT code, with a search for lower electronic states (96 atoms): 1,062 s on 8 vCPUs (AMD EPYC 9755).", "the phases, bands and saddle relaxed again in PBEsol, in our DFT code, with steps from PET-MAD (96 atoms): 1,821 s on 8 vCPUs (AMD EPYC 9755).", "tighter PBEsol relaxations of the phases in our DFT code (96 atoms): 306 s on 8 vCPUs (AMD EPYC 9755).", "PBEsol single points in our DFT code, with a search for lower electronic states (96 atoms): 290 s on 8 vCPUs (AMD EPYC 9755).", "the phases, bands and saddle relaxed again in LDA, in our DFT code, with steps from PET-MAD (96 atoms): 1,859 s on 8 vCPUs (AMD EPYC 9755).", "tighter LDA relaxations of the phases in our DFT code (96 atoms): 165 s on 8 vCPUs (AMD EPYC 9755).", "LDA single points in our DFT code, with a search for lower electronic states (96 atoms): 204 s on 8 vCPUs (AMD EPYC 9755).", "HSE06 single points in our DFT code, with a search for lower electronic states (96 atoms): 84 s on one H100."]}